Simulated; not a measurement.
{"formula": "AlSeI", "space_group": "Pca2_1", "property": "spin–orbit splittings at the band edges", "method": {"name": "r²SCAN with spin–orbit coupling", "program": "dft", "known_error": "In our tests on 11 semiconductors with no atom heavier than tellurium, r²SCAN's split-off energies were typically 5% under the measured ones (in Carrier and Wei, arXiv:cond-mat/0403409), while its gaps are usually too narrow, and its spin splittings have had only one test against measurement (Sakano et al., arXiv:1205.3005)."}, "notes": ["The bands, and so the gap, were made self-consistent with spin–orbit coupling, with no atom moved.", "Coordinates of k are in the reciprocal axes of the conventional cell.", "The remaining notes are on the crystal's structure and ground state.", "The gap in r²SCAN+rVV10 is typically 20 to 30% too narrow, by our tests.", "With spin–orbit coupling a gap in r²SCAN+rVV10 is usually too narrow, so it needn't be nearer the real one than the gap without."], "structure": {"cell": {"a": 6.716, "b": 9.119, "c": 6.356}, "sites": [["Al", "4a", 0.0871, 0.1152, 0], ["Se", "4a", 0.0689, 0.1094, 0.3834], ["I", "4a", 0.0436, 0.6447, 0.3816]], "relaxed_in": "r²SCAN+rVV10", "starting_structure": "a calculated one, made by putting other elements into a structure from the Materials Project or the Crystallography Open Database and relaxing it with the learned potential PET-OMat"}, "values": {"r²SCAN_gap_without_the_coupling_eV": 3.4, "r²SCAN_gap_with_the_coupling_eV": 3.13, "valence_top_at": "near k = (0.21, 0.5, 0)", "conduction_bottom_at": "near k = (0, 0.5, 0.42)", "valence_spin_splitting_meV": 210, "valence_spin_splitting_coefficient_α_eV_Å": 0.61, "conduction_spin_splitting_meV": 0}, "ground_state": {"method": "r²SCAN+rVV10", "program": "dft", "energy_above_hull_meV_per_atom": 8, "magnetic_order": "none"}, "notes_on_the_results": {"notes": ["Without the coupling, neither edge is a threefold level that lies clear of the other bands, so no split-off energy is given.", "Spins at the valence edge: the band's two branches lie 208 meV apart. The edge lies 0.195 Å⁻¹ from the zone-boundary point k = (0, 0.5, 0), where time reversal makes them meet, and 67 meV higher than the band there. Near that point they part by 2αk, with a linear coefficient α of 0.61 eV Å along [1 0 0] and next to nothing across it. The spins keep mostly to one axis, along [0 1 0]. Their component along it makes up 100% of their squared length, with each direction of k weighted by its splitting squared. Rashba's pattern makes up 51% of the spins' squared length, with the same weights.", "Spins at the conduction edge: the band's two branches lie within 1 meV of each other. The edge lies 0.082 Å⁻¹ from the zone-boundary point k = (0, 0.5, 0.5), where time reversal makes them meet, and 76 meV lower than the band there. That is more than the splitting, so the edge has been moved by something else, and no linear coefficient describes it.", "The remaining notes are on the crystal's structure and ground state.", "The crystal lies 8 meV per atom above another structure of this formula, one built by analogy with a form of InSeI, in space group I4_1/a."]}, "run_times": {"this_property": ["r²SCAN single point, 2 runs (12 atoms): 12 s (24 k-points) and 28 s (96 k-points) on 4 vCPUs (Intel Xeon).", "r²SCAN single point with band energies (12 atoms, 24 k-points, bands at 53 k-points): 7 s on 16 vCPUs (AMD EPYC).", "r²SCAN single point with band energies, 3 runs (12 atoms, 24 k-points): from 22 s (bands at 17 k-points) to 29 s (bands at 34 k-points) on 4 vCPUs (Intel Xeon), summing to 75 s.", "r²SCAN+SOC single point with band energies (12 atoms, 24 k-points, with a search for the band edges over many further k-points): 55 s on 16 vCPUs (AMD EPYC).", "Together these used 24 vCPU-minutes."]}}